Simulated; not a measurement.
{"formula": "TiFeRuIr", "space_group": "F-43m", "property": "magnetocrystalline anisotropy and orbital moments", "method": {"name": "r²SCAN with spin–orbit coupling, by second variation with a local stand-in for r²SCAN's exchange–correlation kernel in the spins' response", "program": "dft", "known_error": "We haven't tested its orbital moments against measurements."}, "notes": ["Orbital moments are means over a site's atoms, within atomic spheres, in second variation, and positive where parallel to the atom's spin.", "The finest k-mesh has 729 points, with 44 empty bands and a smearing of 0.1 eV.", "The remaining notes are on the crystal's structure and ground state.", "r²SCAN puts the magnetic metals Cr, Fe and Co too low in energy beside many of their compounds, so one that has been made can seem unstable, most of all where that element is among its competing phases.", "The magnetic orders were compared without spin–orbit coupling, which is strong on Ru, and can change which is lowest.", "r²SCAN can give a metal moments that are too large, or that the real one lacks, and can choose the wrong order."], "structure": {"cell": {"a": 6.073}, "sites": [["Ti", "4a", 0, 0, 0], ["Fe", "4b", 0.5, 0.5, 0.5], ["Ru", "4c", 0.25, 0.25, 0.25], ["Ir", "4d", 0.75, 0.75, 0.75]], "relaxed_in": "r²SCAN", "starting_structure": "a calculated one from the Alexandria database"}, "values": {"anisotropy_constant_MJ_per_m3": null, "spin_magnetisation_T": 0.99, "orbital_moments_μB": {"spins along a": {"Ti": 0.01, "Fe": 0.071, "Ru": 0.032, "Ir": 0.058}}}, "ground_state": {"method": "r²SCAN", "program": "dft", "energy_above_hull_meV_per_atom": 4, "magnetic_order": "ferromagnetic"}, "notes_on_the_results": {"notes": ["Spin–orbit coupling is added to the collinear state by second variation. In r²SCAN the spin moments within atomic spheres are Ti 0.07, Fe 3.48, Ru 0.77, Ir 0.50 μB.", "The crystal and its order are cubic, so to second order in the coupling no direction is favoured. The fourth-order constant that is left isn't calculated. In a metal it is usually some hundredths of a MJ/m³, but can be much more where an atom has a large orbital moment."]}, "run_times": {"this_property": ["r²SCAN single point with force-theorem magnetic anisotropy (4 atoms, 9×9×9 k-mesh, spin-polarised): 42 s on 4 vCPUs (Intel Xeon)."]}}